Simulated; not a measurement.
{"formula": "Li4Cu3Cr3Sb2O16", "space_group": "Cm", "property": "Mössbauer parameters", "of": {"nucleus": "121Sb"}, "method": {"name": "r²SCAN", "program": "dft", "known_error": "In our tests its isomer shifts missed 16 measured ones by 0.5 mm/s on average, and its quadrupole couplings missed 83 measured ones of various elements, three of them Sb's, by 10% in the median."}, "notes": ["The parameters are for atoms at rest. Velocities are for the γ ray of 37.13 keV. They are calculated without the U, on the structure and in the magnetic order that r²SCAN+U gave. The coupling is eQVzz, for the ground level's tabulated quadrupole moment Q of −543 mb (Stone, IAEA, INDC(NDS)-0833, 2021). A site's number counts its element's sites in the structure's order.", "The hyperfine field rests on the calculated magnetic order, leaves out its orbital and dipolar parts, and isn't given as a value. At Sb in Pd₂MnSb it was 15% too large (Phys. Rev. C 13, OSTI 7362589).", "The isomer shift is against InSb, from the density at the nucleus by a straight line that is fitted to the measured shifts of 16 sites. In our tests that line put InSb itself at +0.47 mm/s, and not at zero. How well it ranks similar crystals hasn't been tested.", "Spin–orbit coupling is left out, which can move the gradients at and beside Sb. In our tests it moved some heavy elements' by next to nothing, and Bi's in Bi₂Se₃ by over half.", "The gradients are those of the magnetic state, whose order, uneven filling of the orbitals or slight distortion can give a site a gradient or an asymmetry that the structure's symmetry forbids.", "The remaining notes are on the crystal's structure and ground state.", "r²SCAN+U can choose the wrong magnetic order, or give one to a crystal that really has none."], "caution": "The crystal's structure or ground state is in some doubt; see the notes after the results.", "values": {"sites": {"Sb1": {"isomer_shift_mm_per_s": 7.21, "quadrupole_coupling_mm_per_s": 1.14, "Vzz_1e21_V_per_m2": -2.61, "asymmetry": 0.5, "Vzz_axis": "at 30° to its shortest bond (to O)", "contact_hyperfine_field_T": null}, "Sb2": {"isomer_shift_mm_per_s": 7.38, "quadrupole_coupling_mm_per_s": 1.19, "Vzz_1e21_V_per_m2": -2.7, "asymmetry": 0.42, "Vzz_axis": "at 52° to its shortest bond (to O)", "contact_hyperfine_field_T": null}}, "mean_isomer_shift_mm_per_s": 7.29}, "structure": {"cell": {"a": 10.1, "b": 5.864, "c": 9.493, "beta": 90.35}, "sites": [["Li", "2a", 0, 0, 0], ["Li", "2a", -0.0017, 0, 0.5015], ["Li", "2a", 0.3269, 0, 0.5898], ["Li", "2a", 0.6615, 0, 0.089], ["Cu", "2a", 0.1649, 0, 0.2788], ["Cu", "4b", 0.0806, 0.2544, 0.7787], ["Cr", "2a", 0.8254, 0, 0.7777], ["Cr", "4b", 0.4095, 0.2457, 0.2775], ["Sb", "2a", 0.3299, 0, 0.0029], ["Sb", "2a", 0.6598, 0, 0.5044], ["O", "2a", 0.162, 0, 0.8995], ["O", "2a", 0.3317, 0, 0.3828], ["O", "2a", 0.4783, 0, 0.1513], ["O", "2a", 0.5121, 0, 0.6477], ["O", "2a", 0.6665, 0, 0.8826], ["O", "2a", 0.8285, 0, 0.3959], ["O", "2a", 0.993, 0, 0.1878], ["O", "2a", 0.9928, 0, 0.6878], ["O", "4b", 0.0741, 0.2504, 0.3995], ["O", "4b", 0.2393, 0.2799, 0.6489], ["O", "4b", 0.2587, 0.2267, 0.1483], ["O", "4b", 0.4122, 0.2547, 0.8984]], "relaxed_in": "r²SCAN+U (U = 3 eV on Cu and 1 eV on Cr)", "starting_structure": "a calculated one from the Alexandria database"}, "ground_state": {"method": "r²SCAN+U", "program": "dft", "energy_above_hull_meV_per_atom": 60, "magnetic_order": "ferrimagnetic", "kind_of_order_is_decided_in_this_method": false}, "notes_on_the_results": {"notes": ["At Sb1 the calculation gives a contact hyperfine field of +43.0 T, counted as positive along the crystal's net spin moment.", "At Sb2 the calculation gives a contact hyperfine field of +39.6 T, counted as positive along the crystal's net spin moment.", "By Löwdin's projections, Sb1's valence shell holds 1.03 s and 1.76 p electrons, of which the p orbital along the axis of Vzz holds 0.59 electrons, and the two across it 0.59 each on average; Sb2's valence shell holds 1.02 s and 1.77 p electrons, of which the p orbital along the axis of Vzz holds 0.60 electrons, and the two across it 0.58 each on average. These counts move charge from anions to cations, so they compare only between sites with like neighbours, and to about 0.03 electron. In our tests an imbalance of under 0.2 electron followed the gradient poorly. In a few test crystals an s electron was worth about −19 mm/s of shift, and a p electron +1.", "The remaining notes are on the crystal's structure and ground state.", "The magnetic order is undecided, since the lowest states are too close to rank with confidence.", "The electrons with a U may settle in several states, and this is the lowest that a search found in this cell.", "The crystal comes out as a metal with its U, which suits insulators: a U favours moments, and an order of charges or orbitals that would open a gap can be missed."]}, "run_times": {"this_property": ["r²SCAN single point, 3 runs (28 atoms, spin-polarised): from 59 s (36 k-points) to 5.0 min (336 k-points) on 16 vCPUs (Intel Xeon), summing to 10 min.", "r²SCAN single point with electric field gradients, 2 runs (28 atoms, spin-polarised): 2.0 min (180 k-points) and 3.8 min (360 k-points) on 16 vCPUs (Intel Xeon).", "Together these used 4.3 vCPU-hours."]}}